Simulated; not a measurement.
{"material": "amorphous As₂₇Ge₂₁Si₁₈Se₃₄", "nominal_atomic_percent": {"As": 27.0, "Ge": 21.0, "Se": 34.0, "Si": 18.0}, "how_its_cells_were_made": "A learned potential (a NEP) cooled 6 melts of about 99 atoms (starting temperature 1200 K) at 0.7 K/ps, under 0.3 GPa, and another, PET-MAD, annealed them. VASP, in r²SCAN+rVV10 without spin, then relaxed each glass's atoms and volume at 0 K. The melts were cooled under a load, which was chosen to bring six trial glasses near their measured densities. So fast a quench leaves more disorder than a real glass has, and the composition may really crystallise or unmix.", "cell": "Number 6 of 6. One cell's values scatter about the glass's.", "atoms_in_the_cell": {"As": 26, "Ge": 21, "Se": 34, "Si": 18}, "structure": {"method": "A learned potential's quench, last relaxed in r²SCAN+rVV10 by our DFT code.", "cubic_cell_side_angstrom": 13.841, "positions_angstrom": {"As": [[7.48, 8.07, 6.11], [3.31, 11.06, 11.02], [4.46, 4.04, 7.72], [3.05, 8.68, 11.69], [7.25, 13.28, 7.71], [9.38, 1.09, 0.23], [13.7, 8.81, 7.38], [10.71, 9.76, 4.78], [10.35, 8.4, 8.7], [7.36, 10.37, 6.88], [6.15, 5.85, 11.26], [11.04, 11.72, 8.52], [7.6, 1.51, 1.76], [8.22, 13.21, 3.79], [9.57, 0.93, 10.78], [6.87, 7.48, 8.42], [12.84, 1.0, 9.38], [7.73, 2.5, 10.21], [9.68, 7.59, 2.07], [5.9, 8.67, 0.31], [0.59, 6.85, 10.74], [9.72, 1.42, 6.88], [4.27, 10.53, 8.81], [8.94, 6.48, 9.32], [4.44, 5.02, 12.73], [11.24, 2.74, 10.3]], "Ge": [[5.46, 8.19, 11.8], [0.57, 3.81, 8.41], [6.25, 9.5, 9.88], [0.93, 11.22, 10.1], [1.71, 5.03, 12.59], [0.25, 10.73, 13.78], [11.66, 13.61, 0.61], [11.75, 11.49, 6.21], [0.1, 0.95, 0.76], [13.46, 13.14, 11.18], [2.77, 7.27, 9.69], [13.29, 9.16, 9.85], [6.41, 13.69, 5.43], [5.32, 6.35, 0.87], [8.39, 8.86, 0.45], [0.51, 3.41, 0.61], [8.53, 10.93, 4.82], [10.91, 6.78, 13.73], [4.9, 5.99, 9.16], [5.69, 1.29, 10.97], [2.12, 7.97, 7.48]], "Se": [[8.54, 11.28, 0.62], [6.49, 5.27, 2.63], [11.53, 12.36, 12.38], [4.01, 0.56, 9.36], [4.3, 12.63, 5.86], [3.38, 4.4, 4.1], [8.01, 10.97, 10.48], [0.91, 7.69, 3.92], [12.92, 5.5, 9.47], [2.75, 6.52, 1.23], [1.28, 13.77, 12.78], [7.96, 4.73, 5.83], [12.03, 13.51, 4.92], [2.39, 3.09, 11.11], [6.81, 9.78, 3.49], [13.72, 4.46, 2.71], [1.24, 0.24, 2.76], [4.06, 7.74, 6.0], [3.99, 1.73, 0.59], [12.2, 3.63, 13.28], [8.82, 4.73, 13.45], [13.48, 8.24, 0.29], [2.32, 10.34, 1.37], [6.34, 13.33, 12.35], [9.69, 8.46, 12.38], [11.03, 6.23, 5.9], [1.32, 5.71, 6.73], [1.27, 12.44, 8.0], [1.14, 11.02, 4.56], [12.73, 3.22, 6.67], [10.07, 4.04, 2.81], [12.39, 11.54, 1.87], [5.0, 12.47, 1.76], [5.76, 2.09, 4.83]], "Si": [[0.18, 10.98, 6.63], [3.5, 5.5, 6.09], [1.32, 8.4, 1.76], [10.62, 0.2, 8.74], [6.45, 3.22, 6.68], [1.7, 5.67, 3.17], [7.07, 11.71, 2.33], [9.91, 8.16, 6.37], [13.62, 12.57, 3.57], [4.23, 2.66, 12.37], [9.63, 5.15, 7.36], [8.64, 5.53, 1.8], [9.08, 10.4, 8.56], [4.97, 12.74, 8.07], [10.84, 3.2, 7.92], [10.3, 3.23, 0.66], [5.9, 0.38, 0.58], [7.65, 1.72, 8.01]]}}, "density": {"method": "The volume that VASP's r²SCAN+rVV10 gave after the learned potential's quench.", "known_error": "It was about 4% under the measured density in 32 chalcogenide glasses and films.", "g_per_cm3": 4.17}, "thermal_conductivity": {"method": "Calculated by the harmonic theory of Allen and Feldman, in r²SCAN+rVV10 without spin, by our plane-wave PAW DFT code. That relaxed the cell's atoms again at its volume, to 0.003 eV/Å, and found its force constants by perturbation theory, at 300 eV and Γ. They were interpolated to 4×4×4 wavevectors, with the long-ranged forces of the Born charges. A mode's diffusivity sums its couplings to the others by the heat flux, and we gave that sum's delta function a Gaussian's standard deviation of 0.53 meV, which is four spacings of the lower half of the modes. The modes have Bose–Einstein statistics, and the structure is frozen at every temperature. Anharmonicity, the long free paths of sound waves, any electrons' heat and a film's interfaces are left out.", "known_error": "It usually reads low, and it failed its check on changes. For about 35 chalcogenide glasses and films at room temperature, it gave a median of about 0.75 of the measured value, and 0.6 to 1.15 for eight in ten. Most bulk selenides read about 0.7, as did Ge₂Sb₂Te₅, the best-measured film, while one laboratory's films and two Te-rich glasses mostly read high. It followed the changes among bulk Ge–Ga–Se glasses, but among like tellurides it did worse than assuming none. Other temperatures are unchecked, and many such glasses soften or crystallise below 600 K.", "at_300_k_w_per_m_k": 0.179, "along_x_y_and_z_at_300_k_w_per_m_k": [0.17, 0.209, 0.159], "by_temperature_w_per_m_k": {"100 K": 0.158, "150 K": 0.17, "200 K": 0.175, "250 K": 0.178, "300 K": 0.179, "400 K": 0.181, "500 K": 0.182, "600 K": 0.182}}, "dielectric_response": {"method": "Perturbation theory in r²SCAN+rVV10 by our DFT code, on one shifted k-point, with the ions' part from the harmonic modes at Γ. One soft mode can dominate that part in a cell.", "known_error": "These weren't checked against measurements, and defect levels in a quenched cell's gap can inflate them. In 99 chalcogenide cells the electronic constant was a median 6% above that of a method in VASP, and the static one 9%. In this cell, the program warned that the k-points may be too few for this response.", "electronic_dielectric_constant": 9.93, "static_dielectric_constant": 15.4, "mean_born_charges_e": {"As": -0.51, "Ge": 1.63, "Se": -1.68, "Si": 2.02}}, "run_times": ["r²SCAN+rVV10 relaxation, perturbation theory with a field and Allen–Feldman sums in our DFT code (99 atoms): 789 s on 16 vCPUs (AMD EPYC)."]}